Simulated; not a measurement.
{"material": "Rh₂Si on AlGaN₂(10-10)", "family": "contacts to nitride semiconductors", "design": {"semiconductor": "AlGaN2", "face": "(10-10)", "contact": "Rh2Si"}, "name": "Rh₂Si on AlGaN₂(10-10)", "semiconductor": "AlGaN2", "semiconductor_face": "(10-10)", "contact": "Rh2Si", "contact_structure": "Co₂Si type", "contact_space_group": "Pnma", "spin": "none, so any magnetic order is left out", "terminating_element": null, "segregated_element": null, "method": "Periodic cells of alternating semiconductor and contact, each with two interfaces and its own orientation of the contact, which takes the strain. The learned potential PET-MAD chose each cell's endings and arrangement. Our DFT code then relaxed all but the semiconductor's middle in r²SCAN (PAW, 480 eV). A barrier joins r²SCAN's Fermi level to the bulk's HSE06 band edges through the electrostatic potential in that middle, with spin–orbit coupling in the valence edge. It is the named face's, and the interface energy is the mean of that face's and the opposite one's. The interface energy is against the bulk semiconductor and the strained contact, whose strain energy is the learned potential's, at the chemical potentials given, which are in the middle of any range that is left free, and against the pure element for any added atoms. That with no reservoir has each cell at the potentials that favour it least, of those that the two crystals allow with the difference between the two mixed elements held as given. A relaxation has settled once its forces are under 0.12 eV/Å and the next step promises under 0.03 eV, or once they are under 0.35 eV/Å and two steps have gained under 0.03 eV.", "check_against_measurements": {"summary": "This method failed its comparison with measurements on such contacts. Against published electron barriers of 13 contacts on GaN and AlN, it was 1.16 eV off (root mean square), though studies of n-type and p-type layers differ by more than that among themselves. Within one study, the difference between two contacts was 1.00 eV off, which is worse than the 0.42 eV of predicting none. AlGaN₂, BN, most compounds and interface energies are unchecked. That comparison came before the search was made to favour stoichiometric faces, and a rerun of most of its cases was still worse than predicting none. The calculated gaps of GaN and AlN are 3.15 and 5.61 eV, against a measured 3.43 (Liu et al., MRS Proceedings) and 6.02 (Physical Review B 82, 075208, 2010). So these values are this method's, and aren't known to be a real contact's.", "properties": {}}, "notes": ["with one cell, the barrier is that of the arrangement found, and another search could give a different one", "this face is nonpolar, but the ordered crystal's two sides differ, so the barrier is one side's, and is rough, as the potential's slope in the semiconductor's middle is followed in a straight line to the face", "every interface is clean and at 0 K; the search lets the outer 3 to 4 Å of each crystal mix, which for a reactive metal can take up most or all of the contact, as that may be only 11 Å thick", "the search is short and can miss the lowest arrangement, and the barriers have no image lowering or band bending", "the k-mesh is shifted to leave out the zone's centre, so states at a band's very edge aren't sampled; a negative barrier means that the Fermi level lies in the band, and its size is rough", "VASP supplied the band edges' small steps from the k-mesh to the true extrema, and the spin–orbit shift", "the two mixed elements' chemical potentials differ as the energies of formation of AlN and GaN do, or as nearly as the contact allows", "in choosing the cells, any more or less N than a stoichiometric face has was priced at whichever end of the semiconductor's range of chemical potentials favours it least", "AlGaN₂ is an ordered crystal, which stands for the alloy with equal parts"], "electron_barrier_eV": 2.04, "hole_barrier_eV": 2.15, "hse06_band_gap_eV": 4.18, "interface_energy_J_per_m2": 1.54, "interface_energy_with_no_reservoir_J_per_m2": 2.1, "values_are": "means over the cells", "cells_without_a_result": 0, "barrier_standard_error_eV": 0.27, "barrier_standard_error_is": "from the 0.27 eV by which such a contact's cells usually scatter", "chemical_potentials_against_the_elements_eV": {"Al": -2.6, "Ga": -0.65, "N": -0.65, "Rh": -0.56, "Si": -1.12}, "cells": [{"contact_face": "(001)", "contact_strains_percent": [6.9, -6.6], "area_angstrom2": 64.1, "formula": "Al36Ga40N76Rh42Si25", "electron_barrier_eV": 2.04, "hole_barrier_eV": 2.15, "interface_energy_J_per_m2": 1.54, "rough_electron_barrier_at_the_opposite_face_eV": 1.7, "k_mesh": [6, 2, 1], "largest_force_eV_per_angstrom": 0.045, "relaxation_settled": true, "thickest_mixed_layer_angstrom": 0.0, "contact_atoms": 67, "contact_atoms_over_3.6_angstrom_from_the_semiconductors": 41, "structure_from_the_learned_potential": {"lattice_angstrom": [[0.0, 5.098, 0.0], [-12.582, 0.0, 0.0], [3.086, 2.405, 40.594]], "species": ["Rh", "Rh", "Rh", "Rh", "Si", "Si", "Rh", "Si", "Rh", "Rh", "Rh", "Rh", "Rh", "Rh", "Si", "Rh", "Si", "Si", "Si", "Ga", "Ga", "N", "Ga", "Ga", "N", "N", "N", "N", "Al", "Al", "N", "N", "N", "Al", "Al", "N", "Ga", "Ga", "N", "N", "Ga", "Ga", "N", "Al", "N", "N", "Al", "Al", "N", "N", "Al", "N", "N", "N", "N", "Ga", "Ga", "Ga", "Ga", "Al", "N", "Al", "N", "Al", "N", "Al", "N", "Ga", "N", "Ga", "N", "Ga", "N", "Ga", "N", "Al", "N", "Al", "N", "Al", "N", "Al", "N", "Ga", "N", "Ga", "N", "Ga", "N", "Ga", "N", "Al", "N", "Al", "N", "Al", "N", "Al", "N", "Ga", "N", "Ga", "N", "Ga", "N", "Ga", "N", "Al", "N", "Al", "N", "Al", "N", "Al", "N", "Ga", "N", "Ga", "N", "Ga", "N", "Ga", "N", "Al", "N", "Al", "N", "Al", "N", "Al", "N", "Ga", "N", "Ga", "N", "Ga", "N", "Ga", "N", "Al", "Al", "Al", "N", "N", "N", "Al", "N", "N", "N", "Ga", "Ga", "Ga", "Ga", "N", "N", "Al", "Al", "N", "N", "N", "N", "Al", "Al", "N", "N", "N", "Ga", "Ga", "Ga", "Ga", "N", "Si", "Si", "Si", "Rh", "Rh", "Rh", "Rh", "Rh", "Rh", "Si", "Si", "Si", "Rh", "Rh", "Rh", "Rh", "Rh", "Rh", "Si", "Si", "Si", "Rh", "Rh", "Rh", "Rh", "Rh", "Rh", "Si", "Si", "Si", "Rh", "Rh", "Rh", "Rh", "Rh", "Rh", "Si", "Si", "Si", "Rh", "Rh", "Rh", "Rh", "Rh", "Rh", "Si", "Si", "Si"], "cartesian_positions_angstrom": [[-7.81, 3.617, -17.798], [-11.977, 3.818, -17.785], [-3.568, 3.756, -17.62], [-3.817, 1.221, -17.054], [-9.701, 2.752, -16.636], [-0.153, 2.106, -16.496], [-8.184, 0.893, -16.381], [-6.219, 2.256, -16.362], [-10.937, 0.686, -16.333], [-1.498, 0.312, -16.287], [-5.846, 4.782, -16.215], [-4.343, 2.884, -15.085], [-8.052, 3.445, -15.104], [-11.178, 3.295, -15.0], [-3.677, 5.152, -14.912], [-1.562, 3.084, -14.933], [-7.995, 0.402, -14.044], [-10.996, 0.332, -14.031], [-1.313, 0.128, -13.984], [-6.199, 2.614, -13.355], [-9.481, 2.752, -13.222], [-2.872, 0.442, -13.175], [-3.105, 2.444, -13.125], [-0.005, 2.627, -13.124], [-9.54, 0.694, -13.08], [-6.681, 0.765, -13.055], [-12.483, 0.584, -13.017], [-6.279, 3.25, -11.461], [-6.343, 5.137, -11.394], [-3.14, 5.026, -11.355], [-3.129, 3.141, -11.35], [-9.442, 3.257, -11.363], [0.001, 3.197, -11.298], [-9.433, 5.144, -11.274], [-12.558, 5.078, -11.215], [-4.722, 0.567, -10.517], [-7.833, 2.565, -10.5], [-4.755, 2.534, -10.488], [-1.585, 0.544, -10.429], [-7.875, 0.607, -10.4], [-10.981, 2.55, -10.412], [-1.576, 2.502, -10.399], [-11.0, 0.593, -10.384], [-4.727, 5.101, -8.658], [-4.725, 3.203, -8.672], [-7.858, 3.217, -8.663], [-7.86, 5.112, -8.606], [-1.583, 5.089, -8.593], [-1.576, 3.196, -8.614], [-11.003, 3.214, -8.611], [-10.998, 5.106, -8.568], [-3.163, 0.575, -7.73], [-6.28, 0.585, -7.727], [-0.007, 0.578, -7.707], [-9.427, 0.587, -7.696], [-6.293, 2.55, -7.731], [-9.415, 2.549, -7.716], [-3.166, 2.54, -7.721], [-12.579, 2.541, -7.701], [-6.287, 0.01, -5.901], [-6.291, 3.211, -5.916], [-3.15, 0.008, -5.899], [-3.148, 3.21, -5.913], [-12.582, 0.007, -5.885], [-12.582, 3.213, -5.9], [-9.433, 0.009, -5.884], [-9.434, 3.213, -5.906], [-7.864, 2.55, -4.994], [-7.864, 0.584, -4.994], [-4.718, 2.55, -4.994], [-4.718, 0.584, -4.994], [-1.573, 2.55, -4.994], [-1.573, 0.584, -4.994], [-11.009, 2.55, -4.994], [-11.009, 0.584, -4.994], [-4.718, 0.012, -3.178], [-4.718, 3.217, -3.178], [-1.573, 0.012, -3.178], [-1.573, 3.217, -3.178], [-11.009, 0.012, -3.178], [-11.009, 3.217, -3.178], [-7.864, 0.012, -3.178], [-7.864, 3.217, -3.178], [-6.291, 2.55, -2.27], [-6.291, 0.584, -2.27], [-3.145, 2.55, -2.27], [-3.145, 0.584, -2.27], [-12.582, 2.55, -2.27], [-12.582, 0.584, -2.27], [-9.436, 2.55, -2.27], [-9.436, 0.584, -2.27], [-3.145, 0.012, -0.454], [-3.145, 3.217, -0.454], [-12.582, 0.012, -0.454], [-12.582, 3.217, -0.454], [-9.436, 0.012, -0.454], [-9.436, 3.217, -0.454], [-6.291, 0.012, -0.454], [-6.291, 3.217, -0.454], [-4.718, 2.55, 0.454], [-4.718, 0.584, 0.454], [-1.573, 2.55, 0.454], [-1.573, 0.584, 0.454], [-11.009, 2.55, 0.454], [-11.009, 0.584, 0.454], [-7.864, 2.55, 0.454], [-7.864, 0.584, 0.454], [-1.573, 0.012, 2.27], [-1.573, 3.217, 2.27], [-11.009, 0.012, 2.27], [-11.009, 3.217, 2.27], [-7.864, 0.012, 2.27], [-7.864, 3.217, 2.27], [-4.718, 0.012, 2.27], [-4.718, 3.217, 2.27], [-3.145, 2.55, 3.178], [-3.145, 0.584, 3.178], [-12.582, 2.55, 3.178], [-12.582, 0.584, 3.178], [-9.436, 2.55, 3.178], [-9.436, 0.584, 3.178], [-6.291, 2.55, 3.178], [-6.291, 0.584, 3.178], [-12.582, 0.012, 4.994], [-12.582, 3.217, 4.994], [-9.436, 0.012, 4.994], [-9.436, 3.217, 4.994], [-6.291, 0.012, 4.994], [-6.291, 3.217, 4.994], [-3.145, 0.012, 4.994], [-3.145, 3.217, 4.994], [-1.575, 2.552, 5.894], [-1.582, 0.588, 5.903], [-11.009, 2.55, 5.877], [-11.009, 0.592, 5.88], [-7.861, 2.552, 5.893], [-7.855, 0.588, 5.903], [-4.718, 2.556, 5.911], [-4.719, 0.585, 5.935], [-11.009, 5.114, 7.674], [-1.59, 5.109, 7.708], [-7.844, 5.108, 7.707], [-11.009, 3.225, 7.689], [-7.848, 3.216, 7.719], [-1.587, 3.216, 7.721], [-4.717, 5.108, 7.757], [-4.717, 3.21, 7.756], [-9.426, 0.597, 8.559], [-0.011, 0.597, 8.562], [-9.444, 2.55, 8.58], [-12.573, 2.551, 8.583], [-6.298, 2.547, 8.644], [-3.136, 2.548, 8.646], [-6.293, 0.579, 8.697], [-3.143, 0.579, 8.698], [-9.471, 5.127, 10.348], [-12.546, 5.127, 10.351], [-9.453, 3.254, 10.388], [-12.563, 3.254, 10.392], [-6.314, 3.204, 10.49], [-3.12, 3.205, 10.493], [-6.321, 5.096, 10.514], [-3.112, 5.097, 10.515], [-11.008, 0.683, 11.11], [-7.938, 0.621, 11.356], [-1.499, 0.624, 11.359], [-11.007, 2.593, 11.36], [-7.922, 2.618, 11.379], [-1.512, 2.622, 11.389], [-4.718, 2.583, 11.408], [-4.718, 0.552, 11.446], [-0.885, 0.271, 13.029], [-8.555, 0.267, 13.025], [-4.715, 0.076, 13.202], [-11.016, 0.717, 13.253], [-9.034, 3.075, 13.514], [-0.411, 3.078, 13.534], [-4.707, 2.868, 13.742], [-2.636, 4.572, 14.462], [-6.803, 4.558, 14.446], [-6.916, 2.153, 14.587], [-2.507, 2.162, 14.61], [-11.01, 2.505, 14.834], [-8.962, 1.019, 15.32], [-0.468, 1.012, 15.335], [-4.726, 0.95, 15.487], [-0.437, 3.59, 16.206], [-9.028, 3.595, 16.177], [-4.718, 3.541, 16.288], [-6.828, 4.715, 16.874], [-11.022, 4.677, 16.932], [-2.612, 4.707, 16.903], [-6.855, 1.942, 17.022], [-11.019, 1.885, 17.121], [-2.59, 1.94, 17.046], [-8.896, 0.303, 18.223], [-0.556, 0.297, 18.265], [-4.716, 0.342, 18.218], [-8.912, 2.64, 18.357], [-0.54, 2.64, 18.4], [-4.716, 2.634, 18.453], [-6.793, 3.789, 19.083], [-11.021, 3.76, 19.147], [-2.648, 3.799, 19.127], [-6.813, 1.259, 19.852], [-11.032, 1.194, 19.86], [-2.621, 1.266, 19.862], [-8.944, 0.1, 20.617], [-0.504, 0.141, 20.73], [-4.752, 0.058, 20.567], [-8.928, 2.86, 20.715], [-0.518, 2.876, 20.817], [-4.694, 2.838, 20.844], [-6.885, 4.448, 21.795], [-10.997, 4.456, 21.995], [-2.593, 4.539, 21.865], [-6.76, 2.134, 22.101], [-11.044, 2.076, 21.998], [-2.549, 2.187, 22.061]]}, "structure_relaxed_in_r2scan": {"lattice_angstrom": [[0.0, 5.098, 0.0], [-12.582, 0.0, 0.0], [2.67, 2.668, 40.586]], "species": ["Rh", "Rh", "Rh", "Rh", "Si", "Si", "Rh", "Si", "Rh", "Rh", "Rh", "Rh", "Rh", "Rh", "Si", "Rh", "Si", "Si", "Si", "Ga", "Ga", "N", "Ga", "Ga", "N", "N", "N", "N", "Al", "Al", "N", "N", "N", "Al", "Al", "N", "Ga", "Ga", "N", "N", "Ga", "Ga", "N", "Al", "N", "N", "Al", "Al", "N", "N", "Al", "N", "N", "N", "N", "Ga", "Ga", "Ga", "Ga", "Al", "N", "Al", "N", "Al", "N", "Al", "N", "Ga", "N", "Ga", "N", "Ga", "N", "Ga", "N", "Al", "N", "Al", "N", "Al", "N", "Al", "N", "Ga", "N", "Ga", "N", "Ga", "N", "Ga", "N", "Al", "N", "Al", "N", "Al", "N", "Al", "N", "Ga", "N", "Ga", "N", "Ga", "N", "Ga", "N", "Al", "N", "Al", "N", "Al", "N", "Al", "N", "Ga", "N", "Ga", "N", "Ga", "N", "Ga", "N", "Al", "N", "Al", "N", "Al", "N", "Al", "N", "Ga", "N", "Ga", "N", "Ga", "N", "Ga", "N", "Al", "Al", "Al", "N", "N", "N", "Al", "N", "N", "N", "Ga", "Ga", "Ga", "Ga", "N", "N", "Al", "Al", "N", "N", "N", "N", "Al", "Al", "N", "N", "N", "Ga", "Ga", "Ga", "Ga", "N", "Si", "Si", "Si", "Rh", "Rh", "Rh", "Rh", "Rh", "Rh", "Si", "Si", "Si", "Rh", "Rh", "Rh", "Rh", "Rh", "Rh", "Si", "Si", "Si", "Rh", "Rh", "Rh", "Rh", "Rh", "Rh", "Si", "Si", "Si", "Rh", "Rh", "Rh", "Rh", "Rh", "Rh", "Si", "Si", "Si", "Rh", "Rh", "Rh", "Rh", "Rh", "Rh", "Si", "Si", "Si"], "cartesian_positions_angstrom": [[-7.483, 3.549, -17.804], [-11.527, 3.564, -17.816], [-3.151, 3.612, -17.539], [-3.166, 1.134, -16.748], [-9.488, 2.775, -16.558], [-0.273, 2.217, -16.426], [-8.097, 0.78, -16.345], [-6.165, 2.169, -16.406], [-10.864, 0.806, -16.402], [-0.808, -0.004, -16.384], [-5.558, 5.015, -16.391], [-4.484, 2.874, -15.003], [-7.792, 3.38, -15.081], [-11.183, 3.349, -15.048], [-3.736, 5.041, -14.8], [-1.741, 3.122, -14.888], [-7.941, 0.369, -14.04], [-10.981, 0.374, -14.118], [-1.307, 0.16, -14.052], [-6.241, 2.6, -13.244], [-9.46, 2.785, -13.307], [-2.882, 0.463, -13.185], [-3.152, 2.448, -13.07], [-0.022, 2.683, -13.178], [-9.518, 0.706, -13.137], [-6.665, 0.75, -12.997], [-12.478, 0.639, -13.07], [-6.278, 3.25, -11.378], [-6.349, 5.132, -11.348], [-3.134, 5.035, -11.347], [-3.142, 3.159, -11.3], [-9.435, 3.268, -11.401], [0.001, 3.226, -11.324], [-9.433, 5.156, -11.319], [-12.554, 5.106, -11.267], [-4.715, 0.574, -10.486], [-7.86, 2.569, -10.49], [-4.753, 2.536, -10.442], [-1.574, 0.565, -10.434], [-7.896, 0.614, -10.38], [-10.978, 2.572, -10.457], [-1.558, 2.523, -10.413], [-11.0, 0.613, -10.408], [-4.727, 5.103, -8.645], [-4.726, 3.208, -8.629], [-7.868, 3.221, -8.645], [-7.875, 5.115, -8.602], [-1.577, 5.098, -8.61], [-1.571, 3.205, -8.612], [-11.003, 3.222, -8.632], [-11.001, 5.116, -8.6], [-3.155, 0.58, -7.725], [-6.287, 0.588, -7.719], [-0.004, 0.586, -7.712], [-9.441, 0.593, -7.692], [-6.303, 2.552, -7.724], [-9.429, 2.554, -7.721], [-3.155, 2.543, -7.718], [-12.572, 2.548, -7.715], [-6.29, 0.011, -5.903], [-6.292, 3.213, -5.905], [-3.149, 0.008, -5.902], [-3.146, 3.211, -5.905], [-12.582, 0.009, -5.896], [-12.58, 3.213, -5.902], [-9.437, 0.01, -5.89], [-9.436, 3.214, -5.902], [-7.864, 2.55, -4.994], [-7.864, 0.584, -4.994], [-4.718, 2.55, -4.994], [-4.718, 0.584, -4.994], [-1.573, 2.55, -4.994], [-1.573, 0.584, -4.994], [-11.009, 2.55, -4.994], [-11.009, 0.584, -4.994], [-4.718, 0.012, -3.178], [-4.718, 3.217, -3.178], [-1.573, 0.012, -3.178], [-1.573, 3.217, -3.178], [-11.009, 0.012, -3.178], [-11.009, 3.217, -3.178], [-7.864, 0.012, -3.178], [-7.864, 3.217, -3.178], [-6.291, 2.55, -2.27], [-6.291, 0.584, -2.27], [-3.145, 2.55, -2.27], [-3.145, 0.584, -2.27], [-12.582, 2.55, -2.27], [-12.582, 0.584, -2.27], [-9.436, 2.55, -2.27], [-9.436, 0.584, -2.27], [-3.145, 0.012, -0.454], [-3.145, 3.217, -0.454], [-12.582, 0.012, -0.454], [-12.582, 3.217, -0.454], [-9.436, 0.012, -0.454], [-9.436, 3.217, -0.454], [-6.291, 0.012, -0.454], [-6.291, 3.217, -0.454], [-4.718, 2.55, 0.454], [-4.718, 0.584, 0.454], [-1.573, 2.55, 0.454], [-1.573, 0.584, 0.454], [-11.009, 2.55, 0.454], [-11.009, 0.584, 0.454], [-7.864, 2.55, 0.454], [-7.864, 0.584, 0.454], [-1.573, 0.012, 2.27], [-1.573, 3.217, 2.27], [-11.009, 0.012, 2.27], [-11.009, 3.217, 2.27], [-7.864, 0.012, 2.27], [-7.864, 3.217, 2.27], [-4.718, 0.012, 2.27], [-4.718, 3.217, 2.27], [-3.145, 2.55, 3.178], [-3.145, 0.584, 3.178], [-12.582, 2.55, 3.178], [-12.582, 0.584, 3.178], [-9.436, 2.55, 3.178], [-9.436, 0.584, 3.178], [-6.291, 2.55, 3.178], [-6.291, 0.584, 3.178], [-12.582, 0.012, 4.994], [-12.582, 3.217, 4.994], [-9.436, 0.012, 4.994], [-9.436, 3.217, 4.994], [-6.291, 0.012, 4.994], [-6.291, 3.217, 4.994], [-3.145, 0.012, 4.994], [-3.145, 3.217, 4.994], [-1.575, 2.55, 5.901], [-1.581, 0.588, 5.897], [-11.009, 2.548, 5.882], [-11.009, 0.592, 5.873], [-7.861, 2.55, 5.899], [-7.855, 0.588, 5.896], [-4.718, 2.555, 5.923], [-4.718, 0.584, 5.93], [-11.009, 5.113, 7.677], [-1.588, 5.109, 7.713], [-7.846, 5.108, 7.711], [-11.01, 3.224, 7.676], [-7.85, 3.216, 7.709], [-1.584, 3.216, 7.712], [-4.716, 5.108, 7.765], [-4.716, 3.209, 7.755], [-9.428, 0.601, 8.551], [-0.007, 0.601, 8.555], [-9.448, 2.553, 8.588], [-12.57, 2.554, 8.595], [-6.305, 2.549, 8.655], [-3.128, 2.55, 8.66], [-6.295, 0.582, 8.688], [-3.14, 0.583, 8.691], [-9.473, 5.129, 10.351], [-12.544, 5.13, 10.356], [-9.46, 3.257, 10.367], [-12.555, 3.257, 10.376], [-6.326, 3.21, 10.48], [-3.105, 3.211, 10.485], [-6.328, 5.098, 10.519], [-3.105, 5.1, 10.523], [-11.007, 0.703, 11.107], [-7.946, 0.62, 11.351], [-1.487, 0.624, 11.358], [-11.005, 2.612, 11.408], [-7.939, 2.619, 11.396], [-1.493, 2.625, 11.412], [-4.718, 2.588, 11.386], [-4.718, 0.562, 11.433], [-0.898, 0.255, 13.038], [-8.538, 0.243, 13.029], [-4.718, 0.062, 13.194], [-11.009, 0.61, 13.247], [-9.048, 3.064, 13.525], [-0.392, 3.074, 13.555], [-4.695, 2.865, 13.705], [-2.638, 4.56, 14.457], [-6.796, 4.525, 14.435], [-6.861, 2.135, 14.591], [-2.543, 2.16, 14.626], [-11.004, 2.421, 14.81], [-8.892, 1.03, 15.332], [-0.512, 1.024, 15.356], [-4.735, 0.976, 15.459], [-0.459, 3.606, 16.206], [-9.047, 3.604, 16.162], [-4.703, 3.569, 16.265], [-6.828, 4.741, 16.861], [-11.029, 4.688, 16.912], [-2.612, 4.718, 16.904], [-6.848, 1.99, 17.049], [-11.029, 1.884, 17.103], [-2.588, 1.945, 17.077], [-8.889, 0.326, 18.19], [-0.539, 0.297, 18.285], [-4.731, 0.347, 18.224], [-8.913, 2.661, 18.346], [-0.529, 2.647, 18.387], [-4.727, 2.65, 18.402], [-6.81, 3.825, 19.108], [-10.994, 3.778, 19.123], [-2.648, 3.792, 19.135], [-6.813, 1.294, 19.836], [-11.024, 1.208, 19.852], [-2.614, 1.226, 19.866], [-8.914, 0.116, 20.582], [-0.53, 0.193, 20.799], [-4.714, 0.104, 20.604], [-8.932, 2.891, 20.73], [-0.522, 2.926, 20.798], [-4.702, 2.886, 20.766], [-6.834, 4.552, 21.827], [-11.018, 4.533, 21.967], [-2.609, 4.533, 21.981], [-6.829, 2.28, 22.083], [-11.089, 2.16, 21.936], [-2.509, 2.145, 21.984]]}}], "notes_on_the_results": {"notes": ["the search could add or remove atoms at the chemical potentials given, as if from a reservoir, and the interface energy includes what that gained; had the two crystals been their only source, with pure elements left over or the alloy's proportions shifted, the same cells would give 2.10 J/m², or less if those elements reacted in turn"]}, "run_times": ["structure search with the learned potential PET-MAD, 2 runs (209 to 219 atoms): 1,361 to 1,400 s each on 16 vCPUs (AMD EPYC).", "r²SCAN relaxation in our DFT code (219 atoms): 825 s on 16 vCPUs (AMD EPYC).", "r²SCAN single point in our DFT code (219 atoms): 2,118 s on 16 vCPUs (AMD EPYC)."]}